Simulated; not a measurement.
{"formula": "Co3Pt", "space_group": "I4/mmm", "property": "Bader charges", "method": {"name": "r²SCAN, with Bader's analysis of the density", "program": "our DFT code", "known_error": "In our tests on over 100 crystals, our DFT code's and VASP's mean charges of an element differed by 0.01 e in the median, and by about 0.3 e at most, in perchlorates, where our DFT code's match a calculation with all the electrons."}, "notes": ["A Bader charge is not an oxidation state: in a salt it's usually smaller, and in an alloy it also counts how the atoms share the space.", "Our own script averages the atoms' charges, and gives any maximum of the density on a bond between two like atoms of a non-metal or metalloid to those atoms.", "Electrons between the atoms, as in an electride, count as an atom's unless the density has a maximum there.", "The values leave out spin–orbit coupling.", "The remaining notes are on the crystal's structure and ground state.", "r²SCAN puts the magnetic metals Cr, Fe and Co too low in energy beside many of their compounds, so one that has been made can seem unstable, most of all where that element is among its competing phases.", "r²SCAN can give a metal moments that are too large, or that the real one lacks, and can choose the wrong order."], "caution": "The crystal's structure or ground state is in some doubt; see the notes after the results.", "values": {"mean_charges_e": {"Co": 0.31, "Pt": -0.94}, "mean_basin_volumes_Å3": {"Co": 10.4, "Pt": 17.3}}, "structure": {"cell": {"a": 3.66, "c": 7.257}, "sites": [["Co", "2a", 0, 0, 0], ["Co", "4d", 0, 0.5, 0.25], ["Pt", "2b", 0, 0, 0.5]], "relaxed_in": "r²SCAN", "starting_structure": "a calculated one from the Alexandria database"}, "ground_state": {"method": "r²SCAN", "program": "our DFT code", "energy_above_hull_meV_per_atom": 51, "magnetic_order": "ferromagnetic"}, "notes_on_the_results": {"notes": ["The remaining notes are on the crystal's structure and ground state.", "The crystal lies 51 meV per atom above another structure of this formula, one from the Materials Project in space group P6_3/mmc."]}, "run_times": {"this_property": ["Our DFT code, r²SCAN single point with Bader charges (4 atoms, 4,500 k-points, spin-polarised): 1.9 min on 4 vCPUs (AMD EPYC)."]}}